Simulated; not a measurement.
{"formula": "Ca3HfTa3N8", "space_group": "R-3m", "property": "Bader charges", "method": {"name": "r²SCAN, with Bader's analysis of the density", "program": "our DFT code", "known_error": "In our tests on over 100 crystals, our DFT code's and VASP's mean charges of an element differed by 0.01 e in the median, and by about 0.3 e at most, in perchlorates, where our DFT code's match a calculation with all the electrons."}, "notes": ["Sites are numbered by element in the order of the structure's list, and are given only where an element's atoms differ by 0.05 e or more.", "A Bader charge is not an oxidation state: in a salt it's usually smaller, and in an alloy it also counts how the atoms share the space.", "Our own script averages the atoms' charges, and gives any maximum of the density on a bond between two like atoms of a non-metal or metalloid to those atoms.", "Electrons between the atoms, as in an electride, count as an atom's unless the density has a maximum there.", "The values leave out spin–orbit coupling."], "structure": {"cell": {"a": 6.303, "c": 16.808}, "sites": [["Ca", "9d", 0.5, 0, 0.5], ["Hf", "3a", 0, 0, 0], ["Ta", "9e", 0.5, 0, 0], ["N", "6c", 0, 0, 0.2624], ["N", "18h", 0.1633, 0.8367, 0.6001]], "relaxed_in": "r²SCAN", "starting_structure": "a calculated one from the Alexandria database"}, "values": {"mean_charges_e": {"Ca": 1.43, "Hf": 2.32, "Ta": 2.51, "N": -1.77}, "charges_of_unlike_sites_e": {"N1": -1.82, "N2": -1.75}, "mean_basin_volumes_Å3": {"Ca": 11.8, "Hf": 10.1, "Ta": 10.2, "N": 14.6}}, "ground_state": {"method": "r²SCAN", "program": "our DFT code", "energy_above_hull_meV_per_atom": 58, "magnetic_order": "none"}, "run_times": {"this_property": ["Our DFT code, r²SCAN single point with Bader charges (15 atoms, 448 k-points): 35 s on 4 vCPUs (AMD EPYC)."]}}